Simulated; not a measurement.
{"material": "amorphous SiO₂/largely crystalline HfO₂ with an oxide layer of 50% Dy and 50% Ta", "family": "dipole layers between amorphous silica and largely crystalline hafnia", "design": {"dopant": "Ta", "codopant": "Dy", "share": 50}, "added_cations_1e14_per_cm2": {"Dy": 3.63, "Ta": 3.63}, "method": "Learned potentials made this structure. NEP89 quenched the two films, and PET-MAD relaxed them, and then, with every mass set to 25 u, melted the middle of the stack at 5000 K, held it at 3200 K for 4.5 ps, cooled it to 1400 K in 9 ps and then to 100 K, and relaxed it. r²SCAN in our DFT code at 500 eV (PAW, Γ point, dipole correction) then relaxed it for up to 12 steps, towards 0.12 eV/Å. Atoms tagged 0 stayed where the potentials put them, and those tagged 2 moved as one body. The undoped stacks' and crystalline oxides' values were calculated beforehand in our DFT code, with the same PAW files. A threshold shift is the vacuum step of a blank, which is the same stack with a layer of HfO₂, less this stack's. The learned potential is poor for open 4f shells, so it melted Y in place of Dy, and only the DFT relaxation tells the two apart. There Dy is trivalent, with its 4f electrons held in the core, so their levels are left out of the gap.", "check_against_measurements": "This method missed its check: for six elements, differences between mean shifts were 0.32 V off, where 0.25 was allowed and predicting no change gives 0.44. That supports a large change's direction, and not its size. The other quantities are unchecked. Measured with Dy alone, in other stacks: about −0.25 V from a 1 nm cap, of which an unknown share reached the interface (Van Elshocht et al., Journal of Vacuum Science and Technology B 27, 209, 2009).", "limits": "There is no silicon channel, gate metal or fixed charge, and the layer was put at the interface by hand. The potentials have no explicit long-range electrostatics. PET-MAD's energies favour large dipoles more than r²SCAN's do, so it probably exaggerates differences between layers. The slab's free faces can set its gap. The melt's height is fixed by an assumed volume for each oxide, which the added thickness mostly repeats.", "note": "This is one small glass. Its step scatters from glass to glass by 0.6 to 1.2 V, depending on the layer, so only the mean of many is a prediction. A state's shares are as our DFT code divides it among the atoms, and another division would give other shares.", "caution": "Some of these results are doubtful; see the notes after them.", "zero_of_the_shifts": "The blank only adds HfO₂ to HfO₂, which should shift nothing, yet its vacuum step lies 0.26 ± 0.05 V from that of the stack with no layer, for an unknown cause. So the zero of these shifts is unsure by about that much, and those from the blank were mostly more negative than the measured ones. This layer's mean shift is negative from the blank and positive from the stack with no layer, so the calculation doesn't show which way it moves a threshold.", "threshold_shift_of_all_cells_V": {"mean": -0.116, "standard_error": 0.074, "cells": 128, "mean_from_the_stack_with_no_layer": 0.149}, "r2SCAN": {"vacuum_step_hafnia_less_silica_eV": -0.072, "slab_gap_eV": 4.02, "highest_filled_state_shares": {"O": 0.95, "Si": 0.0, "Hf": 0.05, "Ta": 0.0, "Dy": 0.0}, "lowest_empty_state_shares": {"O": 0.36, "Si": 0.01, "Hf": 0.16, "Ta": 0.44, "Dy": 0.03}, "threshold_shift_V": -0.702, "largest_force_left_eV_per_angstrom": 0.095, "dopants": {"Dy": {"effective_coordination_number": 4.87, "oxygen_bond_angstrom": 2.235, "share_of_its_oxygens_on_Si": 0.63, "share_of_its_oxygens_on_Hf": 0.42}, "Ta": {"effective_coordination_number": 4.55, "oxygen_bond_angstrom": 1.921, "share_of_its_oxygens_on_Si": 0.05, "share_of_its_oxygens_on_Hf": 0.9}}, "Si_O_Si_bridges": 42, "oxygens_on_one_Si": 12, "O_O_bonds": 0}, "structure_from_the_learned_potentials": {"cell_angstrom": [10.5, 10.5, 30.0], "elements": "O O O O O O Si O O O O Si O Si O O O O O O Si Si O O O Si O O Si Si O O Si O O O Si Si O O O Si O Si O Si O O O O O Si Si Si O O Si Si O Si O Si O Si O O O Si O O O Si O O O Hf O O O Hf Hf Hf O O O Hf Hf O O O O O O O O O O O Hf O O Hf O Hf O Hf O O Hf Hf O O Hf O O Hf Hf Hf O O O O O Hf Hf Hf O O O O O O Hf O O O Hf Hf O O Hf Hf O O O Ta Ta O Dy Ta O O O O O Ta O O Dy Dy O Dy O O O O O O", "tags": "100011010110110101000100011010111101001101001011100110001101101100100010121122221211212212122221111112212112212121122112222121111212211211122212111111111111111111111111", "positions_angstrom": [[2.745, 4.649, 12.556], [0.661, 9.747, 8.384], [6.392, 0.08, 6.119], [7.056, 6.276, 8.009], [10.347, 3.002, 11.734], [6.662, 4.892, 10.296], [3.548, 4.322, 8.631], [10.194, 4.878, 13.612], [1.014, 5.761, 5.761], [2.125, 7.552, 9.337], [4.018, 9.858, 12.84], [2.032, 4.522, 6.06], [9.863, 7.87, 10.1], [6.029, 9.04, 9.977], [0.21, 8.219, 6.266], [8.8, 2.108, 9.7], [8.786, 9.761, 7.109], [3.73, 5.475, 9.737], [6.623, 9.384, 8.533], [3.448, 2.837, 9.278], [7.683, 5.137, 8.94], [5.165, 0.367, 12.283], [4.848, 4.446, 7.662], [6.923, 8.059, 6.184], [3.56, 4.6, 5.408], [0.61, 6.901, 9.63], [5.467, 3.572, 14.478], [0.083, 6.417, 8.172], [1.499, 10.425, 9.616], [8.781, 2.547, 8.133], [7.321, 8.422, 10.762], [9.179, 2.57, 14.232], [3.511, 7.068, 10.073], [4.83, 7.935, 9.779], [0.452, 0.403, 6.006], [1.486, 6.97, 13.418], [10.4, 6.648, 6.562], [6.131, 1.59, 6.686], [0.943, 5.93, 10.911], [1.278, 9.636, 11.044], [1.228, 3.154, 5.611], [1.969, 5.993, 12.217], [7.602, 1.926, 7.246], [0.953, 1.858, 6.572], [8.908, 5.435, 10.014], [5.069, 4.354, 6.055], [8.302, 6.563, 12.137], [5.544, 10.33, 10.75], [8.032, 3.956, 12.331], [2.431, 1.623, 7.182], [10.278, 2.245, 7.626], [9.533, 3.552, 13.034], [10.033, 1.797, 10.728], [3.51, 1.493, 8.374], [5.62, 2.829, 5.734], [5.017, 1.381, 7.84], [8.736, 7.905, 11.255], [7.971, 5.177, 11.323], [8.871, 6.285, 6.076], [5.646, 2.56, 15.698], [0.87, 1.401, 9.908], [7.275, 6.494, 6.417], [9.575, 8.634, 12.469], [0.142, 9.876, 12.203], [2.263, 4.556, 7.672], [8.531, 4.134, 8.001], [9.647, 0.521, 11.656], [10.399, 9.663, 6.938], [6.222, 5.468, 5.662], [3.064, 0.186, 9.183], [3.228, 7.043, 11.67], [7.186, 9.444, 6.998], [5.451, 6.627, 13.592], [4.028, 10.32, 24.58], [5.999, 5.951, 19.11], [9.274, 7.927, 20.436], [9.265, 2.674, 22.578], [7.525, 7.88, 24.534], [7.531, 10.323, 24.582], [5.776, 3.921, 24.162], [5.74, 2.554, 20.437], [7.527, 1.263, 23.057], [5.562, 8.823, 18.82], [7.455, 1.274, 20.962], [4.026, 2.627, 24.529], [8.542, 3.76, 15.796], [4.031, 6.507, 23.056], [9.278, 0.143, 22.768], [4.669, 1.891, 12.087], [4.025, 5.07, 24.588], [8.79, 1.209, 18.884], [2.271, 2.667, 22.577], [0.531, 5.067, 24.592], [9.273, 7.921, 22.576], [5.78, 0.144, 22.765], [8.752, 7.064, 18.569], [3.42, 10.214, 17.881], [7.539, 9.131, 20.395], [9.187, 2.469, 20.375], [7.657, 6.593, 20.921], [10.187, 9.121, 19.182], [5.78, 9.172, 24.154], [5.774, 2.671, 22.574], [4.533, 5.005, 17.914], [7.526, 5.072, 24.592], [4.206, 8.494, 17.331], [7.432, 3.728, 20.352], [0.521, 2.625, 24.532], [9.275, 3.922, 24.166], [5.867, 7.549, 20.329], [5.779, 5.392, 22.772], [3.979, 1.523, 20.953], [7.528, 6.51, 23.062], [2.002, 2.412, 18.438], [4.045, 6.78, 20.931], [2.282, 9.169, 24.155], [0.532, 6.504, 23.06], [9.486, 8.696, 17.397], [0.449, 6.862, 20.947], [2.287, 7.916, 22.57], [7.52, 2.629, 24.535], [4.035, 7.878, 24.528], [9.279, 5.395, 22.78], [2.195, 6.527, 20.018], [4.028, 1.258, 23.054], [2.39, 2.634, 20.41], [7.733, 9.75, 17.409], [5.346, 6.238, 16.508], [0.573, 1.793, 20.882], [0.536, 7.875, 24.526], [7.914, 5.553, 15.029], [2.279, 5.389, 22.77], [9.279, 9.174, 24.16], [2.132, 1.041, 15.713], [3.465, 6.941, 18.385], [0.529, 10.316, 24.585], [7.951, 5.224, 19.079], [3.371, 1.49, 17.147], [9.806, 4.068, 19.303], [2.276, 0.141, 22.766], [0.527, 1.257, 23.059], [2.277, 3.921, 24.162], [10.319, 4.093, 16.618], [5.78, 7.92, 22.57], [7.878, 8.182, 15.001], [1.208, 9.905, 15.512], [6.463, 6.861, 15.11], [5.358, 8.6, 15.573], [4.742, 3.891, 12.526], [7.315, 0.071, 19.114], [10.413, 10.408, 16.723], [4.832, 3.159, 17.001], [4.937, 1.075, 15.722], [7.212, 2.153, 15.91], [2.681, 4.631, 17.212], [1.003, 4.432, 18.03], [0.92, 6.238, 18.368], [1.936, 4.577, 20.029], [3.653, 8.084, 13.763], [9.786, 6.895, 14.182], [0.788, 10.067, 13.657], [6.845, 10.323, 15.22], [6.476, 0.222, 13.224], [0.095, 8.084, 15.817], [4.393, 3.757, 19.604], [7.518, 4.346, 17.433], [5.857, 1.216, 18.892], [2.696, 8.719, 15.744]]}, "structure_after_r2SCAN": {"cell_angstrom": [10.5, 10.5, 30.0], "elements": "O O O O O O Si O O O O Si O Si O O O O O O Si Si O O O Si O O Si Si O O Si O O O Si Si O O O Si O Si O Si O O O O O Si Si Si O O Si Si O Si O Si O Si O O O Si O O O Si O O O Hf O O O Hf Hf Hf O O O Hf Hf O O O O O O O O O O O Hf O O Hf O Hf O Hf O O Hf Hf O O Hf O O Hf Hf Hf O O O O O Hf Hf Hf O O O O O O Hf O O O Hf Hf O O Hf Hf O O O Ta Ta O Dy Ta O O O O O Ta O O Dy Dy O Dy O O O O O O", "tags": "100011010110110101000100011010111101001101001011100110001101101100100010121122221211212212122221111112212112212121122112222121111212211211122212111111111111111111111111", "positions_angstrom": [[2.658, 4.642, 12.634], [0.661, 9.747, 8.384], [6.392, 0.08, 6.119], [7.056, 6.276, 8.009], [10.321, 2.91, 11.771], [6.656, 4.874, 10.266], [3.548, 4.322, 8.631], [10.292, 4.985, 13.336], [1.014, 5.761, 5.761], [2.119, 7.556, 9.352], [3.952, 9.822, 12.771], [2.032, 4.522, 6.06], [9.842, 7.863, 10.103], [6.012, 9.047, 9.977], [0.21, 8.219, 6.266], [8.786, 2.098, 9.692], [8.786, 9.761, 7.109], [3.72, 5.476, 9.731], [6.623, 9.384, 8.533], [3.448, 2.837, 9.278], [7.683, 5.137, 8.94], [5.127, 0.329, 12.282], [4.848, 4.446, 7.662], [6.923, 8.059, 6.184], [3.56, 4.6, 5.408], [0.605, 6.906, 9.634], [5.345, 3.532, 14.529], [0.083, 6.417, 8.172], [1.498, 10.418, 9.618], [8.781, 2.547, 8.133], [7.308, 8.438, 10.757], [9.173, 2.746, 14.285], [3.491, 7.058, 10.114], [4.811, 7.933, 9.816], [0.452, 0.403, 6.006], [1.433, 7.034, 13.42], [10.4, 6.648, 6.562], [6.131, 1.59, 6.686], [0.926, 5.922, 10.896], [1.268, 9.599, 11.027], [1.228, 3.154, 5.611], [1.869, 5.973, 12.266], [7.602, 1.926, 7.246], [0.953, 1.858, 6.572], [8.899, 5.448, 10.017], [5.069, 4.354, 6.055], [8.216, 6.566, 12.134], [5.536, 10.349, 10.736], [8.038, 3.958, 12.311], [2.431, 1.623, 7.182], [10.278, 2.245, 7.626], [9.547, 3.617, 13.016], [10.001, 1.751, 10.728], [3.51, 1.493, 8.374], [5.62, 2.829, 5.734], [5.017, 1.381, 7.84], [8.702, 7.886, 11.252], [7.944, 5.177, 11.313], [8.871, 6.285, 6.076], [5.451, 2.506, 15.75], [0.854, 1.382, 9.917], [7.275, 6.494, 6.417], [9.555, 8.584, 12.48], [0.114, 9.825, 12.166], [2.263, 4.556, 7.672], [8.531, 4.134, 8.001], [9.596, 0.434, 11.588], [10.399, 9.663, 6.938], [6.222, 5.468, 5.662], [3.064, 0.186, 9.183], [3.187, 6.99, 11.702], [7.186, 9.444, 6.998], [5.429, 6.646, 13.602], [3.791, 10.39, 24.552], [5.764, 5.995, 19.086], [9.044, 7.981, 20.364], [9.027, 2.744, 22.55], [7.287, 7.95, 24.506], [7.293, 10.393, 24.554], [5.538, 3.991, 24.134], [5.505, 2.582, 20.416], [7.29, 1.333, 23.029], [5.318, 8.838, 18.805], [7.227, 1.314, 20.931], [3.789, 2.697, 24.501], [8.305, 3.73, 15.858], [3.793, 6.577, 23.028], [9.04, 0.213, 22.74], [4.652, 1.866, 12.124], [3.788, 5.14, 24.56], [8.56, 1.304, 18.835], [2.033, 2.737, 22.549], [0.294, 5.137, 24.564], [9.035, 7.991, 22.549], [5.542, 0.214, 22.737], [8.517, 7.067, 18.51], [3.153, 10.18, 17.919], [7.309, 9.176, 20.373], [8.957, 2.524, 20.353], [7.441, 6.642, 20.879], [9.87, 9.174, 19.043], [5.543, 9.242, 24.126], [5.536, 2.741, 22.546], [4.32, 5.01, 17.9], [7.288, 5.142, 24.564], [3.991, 8.504, 17.317], [7.192, 3.767, 20.344], [0.284, 2.695, 24.505], [9.037, 3.992, 24.139], [5.633, 7.592, 20.312], [5.542, 5.462, 22.744], [3.74, 1.576, 20.926], [7.29, 6.58, 23.034], [1.782, 2.436, 18.432], [3.808, 6.835, 20.898], [2.044, 9.239, 24.127], [0.294, 6.574, 23.032], [9.189, 8.661, 17.256], [0.22, 6.939, 20.904], [2.049, 7.986, 22.542], [7.283, 2.699, 24.507], [3.797, 7.948, 24.5], [9.042, 5.465, 22.752], [1.968, 6.573, 20.0], [3.79, 1.328, 23.027], [2.143, 2.678, 20.41], [7.467, 9.783, 17.425], [5.211, 6.125, 16.438], [0.333, 1.835, 20.858], [0.299, 7.945, 24.499], [7.858, 5.519, 14.979], [2.042, 5.459, 22.742], [9.041, 9.244, 24.132], [1.893, 1.026, 15.804], [3.264, 6.937, 18.325], [0.292, 10.386, 24.558], [7.702, 5.257, 19.078], [3.16, 1.465, 17.21], [9.575, 4.121, 19.29], [2.038, 0.211, 22.738], [0.289, 1.327, 23.031], [2.039, 3.991, 24.134], [10.085, 4.189, 16.611], [5.543, 7.99, 22.542], [7.856, 8.136, 15.263], [1.011, 9.893, 15.479], [6.375, 6.825, 15.16], [5.249, 8.545, 15.595], [4.636, 3.861, 12.583], [7.112, 0.13, 19.108], [9.992, 10.384, 16.425], [4.606, 3.129, 17.01], [4.741, 1.02, 15.758], [7.026, 2.081, 15.932], [2.464, 4.638, 17.179], [0.8, 4.474, 18.015], [0.719, 6.28, 18.348], [1.707, 4.621, 20.006], [3.59, 8.076, 13.769], [9.751, 6.871, 14.209], [0.758, 10.075, 13.609], [6.685, 10.306, 15.291], [6.412, 0.132, 13.246], [0.063, 8.034, 15.863], [4.18, 3.805, 19.586], [7.233, 4.367, 17.427], [5.616, 1.237, 18.871], [2.584, 8.764, 15.688]]}, "notes_on_the_results": {"known_limit": "Where our DFT code holds a lanthanide's 4f shell in the core, it uses pslibrary's PAW files with an added f projector. That projector was set by agreement with VASP, so a repeat in VASP isn't wholly independent. "}, "run_times": ["melt and quench of 2 cells with the learned potential PET-MAD, 64 runs (168 atoms): 2,017 to 6,355 s each on 4 vCPUs (AMD EPYC, Intel Xeon).", "r²SCAN relaxation in our DFT code, 128 runs (168 atoms): 111 to 1,017 s each on 16 vCPUs (AMD EPYC, Intel Xeon).", "HSE06 single point in our DFT code, 4 runs (168 atoms): 610 to 1,222 s each on 16 vCPUs (AMD EPYC, Intel Xeon)."]}